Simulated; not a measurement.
{"formula": "LaRuSn", "space_group": "Pnma", "property": "electric field gradients and quadrupole couplings", "method": {"name": "r²SCAN", "program": "dft", "known_error": "In our tests on 74 crystals, 83 quadrupole couplings of various elements lay typically 10% from the measured ones, and within 25% four times in five, though small ones can be far off."}, "notes": ["The gradients are for atoms at rest. Vzz is the tensor's principal value of largest size. A coupling is the size of eQVzz/h, for the isotope's tabulated quadrupole moment Q (Stone, IAEA, INDC(NDS)-0833, 2021).", "Spin–orbit coupling is left out, which can move the gradients at and beside Sn. In our tests it moved some heavy elements' by next to nothing, and Bi's in Bi₂Se₃ by over half."], "caution": "Some of these results are doubtful; see the notes after them.", "structure": {"cell": {"a": 7.35, "b": 4.91, "c": 7.713}, "sites": [["La", "4c", 0.0449, 0.25, 0.1729], ["Ru", "4c", 0.2659, 0.25, 0.9364], ["Sn", "4c", 0.144, 0.25, 0.5942]], "relaxed_in": "r²SCAN", "starting_structure": "a calculated one from the Alexandria database"}, "values": {"sites": {"La": {"Vzz_1e21_V_per_m2": 21.6, "asymmetry": 0.08, "Vzz_axis": "towards a neighbouring Ru", "isotope": "139La", "quadrupole_coupling_size_MHz": 108, "highest_NQR_line_MHz": 23.1}, "Ru": {"Vzz_1e21_V_per_m2": 15.6, "asymmetry": 0.37, "isotope": "101Ru", "quadrupole_coupling_size_MHz": 174, "highest_NQR_line_MHz": 50.8}, "Sn": {"Vzz_1e21_V_per_m2": -9.24, "asymmetry": 0.78}}}, "ground_state": {"method": "r²SCAN", "program": "dft", "energy_above_hull_meV_per_atom": 62, "magnetic_order": "none"}, "notes_on_the_results": {"notes": ["Among the atoms of La, Vzz lies along 2 different directions.", "At Ru and Sn, a coarser mesh of k-points may change the gradient by up to a quarter, or by 0.04 × 10²¹ V/m² where it is small.", "The remaining notes are on the crystal's structure and ground state.", "The crystal lies 62 meV per atom above another structure of this formula, one built by analogy with a form of CeRuSn, in space group C2/m."]}, "run_times": {"this_property": ["r²SCAN single point with electric field gradients, 2 runs (12 atoms): 10 s (320 k-points) and 20 s (648 k-points) on 16 vCPUs (Intel Xeon)."]}}